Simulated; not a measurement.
{"formula": "Ca2ZnSbAs", "space_group": "P2_1/m", "property": "refractive index and optical absorption", "method": {"name": "r²SCAN+rVV10 by independent particles, moved to HSE06's gap, without excitons, local fields, phonons or spin–orbit coupling", "program": "dft", "known_error": "In our tests on 54 crystals with direct gaps over 1.2 eV, it missed the refractive index measured below the gap by 3% on average, while Abbe numbers were about a quarter too high, and absorption near the edge was often only half the measured."}, "notes": ["If p, d or f levels of Sb form a band edge, spin–orbit coupling mixes them, which can brighten a weak or forbidden transition, though not one that parity forbids, and can shrink the spread between polarisations.", "The remaining notes are on the crystal's structure and ground state.", "Without spin–orbit coupling, a narrow gap in r²SCAN+rVV10 of a compound of Sb, Te, Hg or Tl can be too wide as well as too narrow."], "caution": "Some of these results are doubtful; see the notes after them.", "values": {"refractive_index_at_long_wavelengths": 3.1, "electronic_permittivity": 9.63, "refractive_index_at_589_nm": 4.22, "refractive_index_at_589_nm_by_polarisation": {"at 5° from c": 3.79, "nearly perpendicular to the bc plane": 4.29, "along b": 4.54}, "birefringence_at_long_wavelengths": 0.406, "birefringence_at_589_nm": 0.745, "abbe_number": null, "onset_of_direct_absorption_at_1_per_μm_eV": 1.85, "onset_above_band_gap_eV": 0.97, "onset_of_direct_absorption_at_10_per_μm_eV": 2.17, "direct_absorption_at_589_nm_per_μm": 7.0, "efficiency_of_an_ideal_solar_cell_0.5_μm_thick_by_direct_absorption_percent": 11.3}, "structure": {"cell": {"a": 7.446, "b": 4.3, "c": 8.848, "beta": 106.04}, "sites": [["Ca", "2e", 0.1772, 0.25, 0.3967], ["Ca", "2e", 0.2219, 0.25, 0.9696], ["Zn", "2e", 0.504, 0.25, 0.7301], ["Sb", "2e", 0.706, 0.25, 0.3043], ["As", "2e", 0.8295, 0.25, 0.8222]], "relaxed_in": "r²SCAN+rVV10", "starting_structure": "a calculated one from the Alexandria database"}, "ground_state": {"method": "r²SCAN+rVV10", "program": "dft", "energy_above_hull_meV_per_atom": 68, "magnetic_order": "none"}, "notes_on_the_results": {"notes": ["Every transition is moved up by 0.33 eV, which makes the least direct gap 1.30 eV, as in HSE06. The band gap in HSE06 is 0.89 eV, and without phonons nothing is absorbed between the two.", "The transition across r²SCAN+rVV10's least direct gap, at Γ, is forbidden or nearly so: its Kane energy 2|p|²/m is under 0.01 eV. The first transition at that point whose mean Kane energy is 1 eV or more lies 0.42 eV higher.", "Direct absorption that is under 1 per μm, but can still matter in a thick piece, begins at the least direct gap of 1.30 eV.", "Some polarisation reaches 1 per μm at 1.59 eV, and at 2.08 eV all of them do, a spread of 0.49 eV. The first polarisation lies along b and the last at 22° from c, 90° apart.", "Up to 8 eV, the mean ε₂, smoothed by 0.1 eV, has peaks of 14 at 3.1 eV and 11 at 4.3 eV.", "Light of 589 nm lies above the direct gap, so the index there is the real part of a complex one, which we haven't tested and which can change fast with the wavelength. The mean index rises by 0.1660 from 656 to 486 nm, for an Abbe number of 19.4, which doesn't count, since the crystal absorbs at or near those wavelengths.", "Sunlight (AM1.5G) offers 52.1 mA/cm² above the band gap of 0.89 eV, of which a film 500 nm thick on a mirror, with no reflection at its front, absorbs 21.3 by direct transitions. With only the radiative loss of a perfect absorber with that gap, a film's efficiency would be 11.3%. With so indirect a gap a real film also absorbs with a phonon's help, as silicon does, and could be far more efficient.", "Spin–orbit coupling, which is left out, narrows the band gap by 0.05 eV, but hardly changes the least direct one.", "The onsets share the error of HSE06's gap. In our tests on 27 semiconductors to which it gave under 1 eV, HSE06 missed the measured gap by 0.2 eV on average."]}, "run_times": {"this_property": ["HSE06 single point with band energies (10 atoms, 70 k-points, bands at 10 k-points): 33 s on 16 vCPUs (AMD EPYC).", "r²SCAN+rVV10 single point with independent-particle optics (10 atoms, 120 k-points, 132 bands, k·p interpolation between the k-points): 1.7 min on 4 vCPUs (AMD EPYC).", "r²SCAN+rVV10 single point with independent-particle optics (10 atoms, 120 k-points, 1 k-point for the optics, 36 empty bands): 42 s on 4 vCPUs (AMD EPYC).", "Together these used 18 vCPU-minutes."]}}